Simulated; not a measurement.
{"formula": "Pd2PtBi", "space_group": "P4/mmm", "property": "electric field gradients and quadrupole couplings", "method": {"name": "r²SCAN", "program": "our DFT code", "known_error": "These runs use's own PAW data, which differ from the ground state's."}, "notes": ["Spin–orbit coupling is left out, which can move the gradients at and beside Pt and Bi. In our tests it moved some heavy elements' by next to nothing, and Bi's in Bi₂Se₃ by over half.", "We haven't compared a gradient at Pt with measurement, so the known error doesn't cover it."], "caution": "Some of these results are doubtful; see the notes after them.", "structure": {"cell": {"a": 4.118, "c": 4.1}, "sites": [["Pd", "2e", 0, 0.5, 0.5], ["Pt", "1a", 0, 0, 0], ["Bi", "1c", 0.5, 0.5, 0]], "relaxed_in": "r²SCAN", "starting_structure": "a calculated one from the Alexandria database"}, "values": {"sites": {"Pd": {"Vzz_1e21_V_per_m2": -8.56, "asymmetry": 0.29, "isotope": "105Pd", "quadrupole_coupling_size_MHz": 137, "highest_NQR_line_MHz": 40.3}, "Pt": {"Vzz_1e21_V_per_m2": -17.7, "asymmetry": 0.0}, "Bi": {"Vzz_1e21_V_per_m2": 3.3, "asymmetry": 0.0, "Vzz_axis": "along c", "isotope": "209Bi", "quadrupole_coupling_size_MHz": 33.7, "highest_NQR_line_MHz": 5.61}}}, "ground_state": {"method": "r²SCAN", "program": "our DFT code", "energy_above_hull_meV_per_atom": 67, "magnetic_order": "none"}, "notes_on_the_results": {"notes": ["The gradients are for atoms at rest. Vzz is the tensor's principal value of largest size. A coupling is the size of eQVzz/h, for the isotope's tabulated quadrupole moment Q (Stone, IAEA, INDC(NDS)-0833, 2021, and for Bi arXiv:2503.19488).", "By Löwdin's projections in our DFT code, Bi's p orbital along the axis of Vzz holds 0.98 electrons, and the two across it 1.01 each on average. These counts move charge from anions to cations, so they compare only between sites with like neighbours, and to about 0.03 electron. In our tests an imbalance of under 0.2 electron followed the gradient poorly.", "The gradient at Pd and Pt is what is left of large parts that cancel. In our repeats of gradients over 0.3 × 10²¹ V/m² that passed our other checks, our DFT code's and VASP's sizes differed by over a quarter at 3 of 36 sites of Pd.", "At Pd and Pt, a coarser mesh of k-points may change the gradient by up to a quarter, or by 0.04 × 10²¹ V/m² where it is small."]}, "run_times": {"this_property": ["Our DFT code, r²SCAN single point with electric field gradients (4 atoms, 13,718 k-points): 2.9 min on 4 vCPUs (Intel Xeon).", "Our DFT code, r²SCAN single point with electric field gradients on a coarser k-mesh as a check (4 atoms, 5,488 k-points): 67 s on 4 vCPUs (Intel Xeon).", "Our DFT code, r²SCAN single point (4 atoms, 2,816 k-points): 25 s on 4 vCPUs (Intel Xeon).", "Together these used 18 vCPU-minutes."]}}